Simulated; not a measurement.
{"material": "amorphous Sb₅₈Ge₅S₂₈Se₉", "family": "selector and phase-change alloys", "design": {"base": "Sb", "second": "Ge", "second_percent": 5, "third": "S", "third_percent": 28, "fourth": "Se", "fourth_percent": 9}, "nominal_atomic_percent": {"Ge": 5.0, "S": 28.0, "Sb": 58.0, "Se": 9.0}, "method": "One cell of this glass, which learned potentials quenched from the melt and DFT then relaxed. One cell's values scatter about the glass's. The melts were cooled under a load, which was chosen to bring six trial glasses near their measured densities. So fast a quench leaves more disorder than a real glass has, and the composition may really crystallise or unmix. VASP then calculated the cells in r²SCAN+rVV10 at one k-point, without spin. A cell counts as relaxed if no force is over 0.15 eV/Å. A learned potential proposes how the ions follow a strain or a field, and directions in which it slides are pinned. That can leave one cell's modulus a fifth too high. The moduli are Voigt's averages, an upper bound. Neighbours are counted within 0.4 Å of the sum of their covalent radii but not across four-membered rings, and their means are over the atoms. The mean bond length averages each kind of bond's median. The formation energy is from the elements' crystals and molecules, whose runs had their own cutoff and k-meshes, with no correction. The electrons' responses are plain r²SCAN's. The spectrum is of independent electrons on a finer mesh, with the empty bands raised by HSE06's shift. Tauc's line is fitted where α is 100,000 to 400,000 per cm. The index is at 1550 nm, from that spectrum alone. The index leaves out the defects' absorption, below the Tauc gap or under 0.25 eV in r²SCAN. A nearly gapless cell's index can be a fifth from the others'.", "check_against_measurements": {"summary": "Against measurements on chalcogenide films and glasses, this method's mean error, and its root-mean-square error in a change, were: density 3% low and 4% (32 cases, and 1 with no value); Young's modulus 14% low and 20% (32 cases); index 7% high and 11% (18 cases); dielectric constant κ 4% high and 24% (8 cases, and 2 with no value); Tauc gap 22% low and 29% (27 cases). Over amorphous materials of all sorts, they were 1% high and 2% for 50 bond lengths, and 1% high and 13% for 53 coordination numbers. Between like materials the Tauc gap did no better than predicting no change. There were too few cases to judge dielectric constant κ. No formation energy or thermal conductivity was compared.", "properties": {"density": {"bar": "met", "least_change_taken_as_resolved": "10%"}, "Young's modulus": {"bar": "missed, with an error in a change of 20%, against a bar of 13% and 44% for predicting no change", "least_change_taken_as_resolved": "22%"}, "refractive index": {"bar": "missed, with an error in a change of 11%, against a bar of 3.5% and 22% for predicting no change", "least_change_taken_as_resolved": "13%"}, "mean bond length": {"bar": "missed, with an error in a change of 2.7% among films, against a bar of 2% and 22% for predicting no change", "least_change_taken_as_resolved": "4%"}, "mean coordination number": {"bar": "missed, with an error in a change of 13% (15% among films), against a bar of 10% and 69% for predicting no change", "least_change_taken_as_resolved": "17%"}}, "failed": {"Tauc gap, between like materials": "an error in a change of 29%, against a bar of 9% and 24% for predicting no change"}}, "atoms_in_the_cell": {"Ge": 5, "S": 28, "Sb": 58, "Se": 9}, "density_g_per_cm3": 5.037, "youngs_modulus_gpa": 25.149, "mean_coordination": 2.76, "mean_bond_length_angstrom": 2.674, "formation_energy_ev_per_atom": -0.056, "refractive_index": 4.551, "tauc_gap_ev": 0.461, "bulk_modulus_gpa": 18.902, "shear_modulus_gpa": 9.837, "hse06_gap_between_levels_at_gamma_ev": 0.507, "failures": ["It gave no response to a field. Its ε∞ was very uneven or far too large, as a level in the gap can make it, and is left out."], "structure_from_the_learned_potential": {"cubic_cell_side_angstrom": 14.281, "positions_angstrom": {"Ge": [[4.519, 14.05, 0.932], [2.013, 7.222, 2.83], [8.246, 10.176, 9.968], [12.851, 7.423, 1.796], [2.225, 6.607, 0.407]], "S": [[11.861, 13.193, 3.521], [2.096, 3.15, 6.523], [5.127, 3.582, 9.929], [7.615, 4.046, 12.492], [1.201, 0.064, 8.253], [2.264, 10.274, 1.057], [4.277, 1.58, 2.338], [2.35, 13.288, 3.029], [7.321, 9.979, 7.911], [0.021, 3.991, 9.304], [13.831, 1.919, 4.278], [14.278, 8.123, 3.41], [6.228, 0.689, 13.924], [13.155, 8.926, 0.191], [4.263, 7.234, 14.053], [0.786, 6.588, 7.303], [9.176, 7.415, 5.779], [13.454, 9.486, 8.303], [2.263, 5.949, 11.334], [12.054, 5.154, 4.453], [4.471, 5.92, 6.467], [4.58, 1.038, 7.295], [5.578, 5.734, 3.045], [11.431, 5.717, 7.953], [4.017, 3.278, 13.537], [9.558, 0.813, 12.496], [8.38, 1.132, 2.674], [11.245, 12.594, 7.758]], "Sb": [[14.221, 0.501, 11.186], [7.042, 1.39, 4.75], [1.301, 11.511, 13.441], [1.174, 11.112, 3.113], [9.451, 9.762, 6.658], [0.568, 7.779, 12.893], [3.032, 1.452, 9.24], [2.331, 11.734, 9.944], [6.669, 3.936, 7.912], [12.968, 4.824, 1.099], [3.142, 9.816, 11.905], [0.879, 3.652, 12.378], [13.007, 3.499, 6.038], [12.668, 12.342, 11.611], [7.279, 6.594, 1.203], [11.171, 9.301, 12.157], [11.06, 13.508, 13.779], [13.314, 12.295, 1.454], [7.997, 11.372, 4.771], [13.028, 5.562, 12.62], [0.684, 0.384, 1.543], [13.259, 1.692, 13.604], [4.589, 5.691, 12.015], [4.3, 13.626, 10.809], [2.215, 4.775, 8.396], [5.854, 2.772, 0.885], [9.186, 5.269, 11.001], [6.843, 2.134, 11.091], [10.037, 11.565, 2.784], [5.67, 13.165, 7.856], [10.644, 13.607, 9.939], [8.072, 12.626, 10.927], [0.93, 9.388, 6.554], [2.526, 14.109, 13.411], [5.243, 7.615, 9.948], [2.056, 13.889, 5.956], [2.106, 3.918, 0.704], [9.424, 5.768, 2.971], [10.69, 1.708, 6.01], [12.129, 1.818, 9.549], [3.725, 4.1, 4.918], [8.197, 13.286, 1.358], [9.231, 11.282, 13.227], [11.048, 2.766, 12.073], [5.698, 12.432, 2.665], [9.254, 7.266, 13.071], [11.668, 7.132, 5.877], [5.592, 7.409, 4.787], [5.55, 11.1, 12.86], [13.5, 11.967, 8.507], [11.601, 1.468, 3.273], [5.142, 9.952, 1.275], [7.68, 6.505, 8.859], [4.105, 11.796, 5.877], [7.013, 8.771, 11.853], [8.243, 13.673, 6.499], [13.456, 6.345, 9.197], [3.384, 9.973, 7.937]], "Se": [[10.785, 8.023, 2.773], [8.48, 2.392, 9.078], [1.585, 5.212, 4.011], [7.533, 9.031, 2.025], [10.405, 4.413, 0.974], [0.099, 12.006, 5.93], [10.412, 9.298, 9.657], [8.709, 3.301, 5.455], [3.43, 8.749, 4.083]]}}, "structure_relaxed_by_dft": {"cubic_cell_side_angstrom": 14.388, "positions_angstrom": {"Ge": [[4.489, 14.045, 0.895], [2.038, 7.229, 2.875], [8.31, 10.368, 9.959], [13.013, 7.364, 1.819], [2.332, 6.641, 0.436]], "S": [[11.859, 13.164, 3.667], [2.043, 3.161, 6.642], [5.124, 3.579, 10.059], [7.731, 4.125, 12.568], [1.172, 0.104, 8.248], [2.31, 10.472, 1.067], [4.363, 1.486, 2.356], [2.377, 13.44, 3.074], [7.408, 10.003, 7.916], [0.008, 4.142, 9.458], [13.877, 1.816, 4.549], [0.043, 8.195, 3.392], [6.27, 0.642, 14.011], [13.273, 8.819, 0.152], [4.382, 7.275, 14.196], [0.819, 6.726, 7.425], [9.279, 7.498, 5.765], [13.611, 9.63, 8.355], [2.396, 5.859, 11.468], [12.155, 5.144, 4.507], [4.406, 5.904, 6.527], [4.563, 1.038, 7.41], [5.684, 5.646, 3.13], [11.521, 5.84, 7.99], [4.151, 3.291, 13.718], [9.667, 0.938, 12.442], [8.454, 1.172, 2.745], [11.359, 12.718, 7.782]], "Sb": [[14.361, 0.476, 11.301], [7.029, 1.356, 4.778], [1.21, 11.72, 13.574], [1.28, 11.263, 3.129], [9.563, 9.807, 6.684], [0.606, 7.755, 13.008], [2.982, 1.405, 9.371], [2.38, 11.722, 9.953], [6.611, 3.934, 8.02], [13.099, 4.719, 1.168], [3.082, 9.981, 12.12], [1.077, 3.685, 12.478], [12.983, 3.483, 6.193], [12.848, 12.413, 11.743], [7.338, 6.543, 1.2], [11.062, 9.538, 12.341], [11.267, 13.761, 13.814], [13.356, 12.401, 1.518], [7.953, 11.422, 4.856], [13.277, 5.46, 12.811], [0.505, 0.378, 1.479], [13.307, 1.7, 13.654], [4.77, 5.705, 12.152], [4.246, 13.662, 10.963], [2.208, 4.841, 8.469], [5.985, 2.665, 0.947], [9.237, 5.379, 11.031], [6.942, 2.2, 11.212], [10.001, 11.662, 2.875], [5.666, 13.232, 7.854], [10.825, 13.737, 9.978], [8.187, 12.898, 10.784], [0.895, 9.507, 6.54], [2.454, 14.297, 13.388], [5.269, 7.663, 10.031], [2.132, 14.055, 5.944], [2.224, 3.917, 0.744], [9.553, 5.753, 2.943], [10.698, 1.676, 6.065], [12.254, 1.824, 9.548], [3.664, 4.076, 4.999], [8.278, 13.472, 1.355], [9.182, 11.654, 13.203], [11.123, 2.883, 11.957], [5.859, 12.491, 2.65], [9.111, 7.432, 13.083], [11.776, 7.184, 5.847], [5.633, 7.336, 4.839], [5.547, 11.188, 13.1], [13.661, 12.139, 8.5], [11.749, 1.351, 3.363], [5.197, 9.956, 1.359], [7.633, 6.529, 8.874], [4.136, 11.899, 5.833], [6.981, 9.002, 11.86], [8.227, 13.751, 6.519], [13.543, 6.49, 9.251], [3.425, 10.026, 7.863]], "Se": [[10.944, 8.012, 2.821], [8.496, 2.455, 9.136], [1.543, 5.224, 4.069], [7.584, 8.988, 2.024], [10.519, 4.557, 0.835], [0.118, 12.151, 5.939], [10.496, 9.487, 9.785], [8.691, 3.272, 5.556], [3.498, 8.693, 4.137]]}}, "run_times": ["melt and quench on a learned NEP in LAMMPS, and an anneal on PET-MAD-S 1.6, 6 runs (100 atoms): 1,325 to 1,787 s each on 4 vCPUs (AMD EPYC).", "r²SCAN+rVV10 relaxation in VASP, 6 runs (100 atoms): 591 to 1,916 s each on 16 vCPUs (AMD EPYC).", "r²SCAN response to a field in VASP, 3 runs (100 atoms): 2,222 to 6,521 s each on 16 vCPUs (AMD EPYC, Intel Xeon).", "r²SCAN+rVV10 force constants in VASP, 3 runs (100 atoms): 719 to 1,107 s each on 16 vCPUs (AMD EPYC).", "r²SCAN+rVV10 elastic constants in VASP, 6 runs (100 atoms): 868 to 1,950 s each on 16 vCPUs (AMD EPYC, Intel Xeon).", "HSE06 levels in VASP, 4 runs (100 atoms): 144 to 247 s each on 16 vCPUs (AMD EPYC, Intel Xeon).", "r²SCAN optical spectrum in VASP, 4 runs (100 atoms): 488 to 931 s each on 16 vCPUs (AMD EPYC, Intel Xeon).", "r²SCAN response to a field in VASP, with no result: 120 s on 16 vCPUs (AMD EPYC)."]}